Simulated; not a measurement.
{"capacitor": "A film of wurtzite Ga₀.₆₇Sc₀.₃₃N (0001), 8 cation planes thick, at the polar bulk's lattice, between Al-ended RuAl(001) electrodes", "model": "It's a periodic stack at 0 K, which starts as one domain with abrupt, coherent interfaces, though the search may move their outermost anions. One slab of the electrode joins the film's top to the next image's bottom, which shorts the capacitor. The cell's area is 85.2 Å², each plane has 9 of the film's cations, and the electrodes are strained onto it. The alloy is one ordered arrangement, with the same composition in every layer, and its rarer cations in zigzag chains of neighbours across the film, so its gap can differ from a random alloy's. Unless a change is named, the film starts stoichiometric, in whole bilayers. Polarisation is counted from the flat, layered form's, so it points to the metal-polar face.", "method": "Plane-wave PAW DFT in VASP 6.6.1 at 520 eV, with 2 irreducible k-points, Gaussian smearing of 0.15 eV and no spin. For each face the learned potential PET-MAD proposed structures, from a basin-hopping search of the registry and the outermost atoms' places, at one orientation of the electrode. Where it found several low ones, they were ranked by three DFT steps each, in a film of 6 cation planes whose middle was held as in the bulk. The whole stack's atoms and its third cell vector were then relaxed in r²SCAN+rVV10, with PET-MAD proposing the steps. Every other method is a single point on that structure. A barrier is the distance from the Fermi level to the film's band edge, extrapolated to its outermost cations along the straight line of the electrostatic potential at its middle's atoms, whose slope is the field. In a polar (001) fluorite that line is fitted with a tail from each face, which falls to 31% a plane, so its field is the one that the middle would have without the faces' distortions. r²SCAN+rVV10's edges are those of a crystal that repeats the film's middle, on a Γ-centred mesh and without spin–orbit coupling. Each other method's edges are those, moved by its difference from r²SCAN+rVV10 in the bulk. r²SCAN+rVV10, PBEsol, LDA and RPBE, whose gaps are too small, are each self-consistent in the whole stack. The values with HSE06's edges keep r²SCAN+rVV10's potential and Fermi level in the stack. The polarisation is the Berry phase of the crystal that repeats the middle, and the displacement field adds the electrons' response to the film's field, by PBEsol's optical permittivity. A layer's offset is null where it lacks a fifth or more of the bulk's anions. A contact is a pair within 1.2 times the sum of its covalent radii, and isn't a bond where anions lie between two metals.", "known_errors": "These ideal interfaces miss our marks against measured ones, which are rough, oxidised and full of defects. Our 52 barriers with HSE06's edges are a mean of 0.6 eV (28%) off, counting three that we couldn't calculate as wholly wrong, and their changes between electrodes 0.47 eV (94%), with 71% of signs right. In GaN the Fermi level always came out too near the valence band, by up to 1.2 eV. In our own tests, HSE06 in the whole stack differed from its edges alone by a mean of 0.15 eV, and by up to 0.7 (25%). An electrode twice as thick moved two stacks' barriers by up to 0.07 eV (3%), and Quantum ESPRESSO matched VASP's PBEsol barriers to a mean of 0.01 eV (under 1%). The barriers' changes on switching also miss our mark. Eight are a mean of 0.7 eV (130%) from measured ones, which is worse than guessing no change. SrRuO₃'s screening length on BaTiO₃ is 2.1 and 3.4 times two measured ones. An electrode twice as thick moved two stacks' changes by 0.05 eV (14 and 10%). Faces of nearly the same energy can have very different barriers, and the search can miss a lower one. Between HfO₂, Hf₀.₅Zr₀.₅O₂ and ZrO₂ on one electrode, beyond the usual shift between those films, 30% of the barriers differed by over 0.25 eV (14% of their mean), and the worst by 2.5 eV, which can reverse the change on switching. So such a difference may come from the face that was found, and not from the film or electrode.", "numerical_checks": "The relaxation took 7 DFT points, and left a largest force of 0.020 eV/Å. A single point with spin ended with moments of up to 0.21 µB, on Ru, and an energy 0.009 eV a cell lower. A finer k-mesh moves PBEsol's barriers by up to 0.011 eV (0.4% of its gap), and the voltage across the film from -0.190 to -0.203 V (by 6%). Spin moves r²SCAN+rVV10's barriers by up to 0.011 eV (0.3% of its gap), and the voltage across the film from -0.213 to -0.202 V (by 5%).", "the_film's_bulk": {"lattice": "stress-free", "atoms_in_its_cell": 12, "that_cell's_r²SCAN+rVV10_edges_A": [5.725, 5.725, 5.174], "angles_deg": [90.0, 90.0, 120.0], "gaps_eV": {"r²SCAN+rVV10": 3.49, "PBEsol": 3.05, "LDA": 3.09, "RPBE": 3.19, "HSE06": 4.32}, "the_polar_phase's_r²SCAN+rVV10_polarisation_across_the_film_uC_per_cm2": 114.9, "its_PBEsol_optical_permittivity": 6.32}, "the_electrodes": {"crystal": "CsCl-type RuAl", "face": "Al-ended RuAl(001)", "r²SCAN+rVV10_bulk_a_b_c_A": [2.981, 2.981, 2.981], "principal_strains_to_fit_the_film_percent": [-0.2, -4.0], "atomic_planes": 7, "atoms_in_its_first_plane": {"Al": 10}}, "on_switching": {"about": "The downward state is the upward one inverted. Each polarity has its own lowest interfaces, so these include any change in their bonding or registry, which a real electrode may not follow. The effective screening length is ε₀ times the barrier's change over the displacement field's, and is negative where that bonding outweighs the imperfect screening.", "either_electrode": {"electron_barrier_with_the_polarisation_pointing_away_less_towards_it_eV": {"r²SCAN+rVV10": 0.21, "PBEsol": 0.19, "LDA": 0.16, "RPBE": 0.21, "the_methods_agree_in_sign": "yes", "PBEsol_on_a_finer_k-mesh": 0.2, "r²SCAN+rVV10_with_spin": 0.2}, "r²SCAN+rVV10_effective_screening_length_A": 0.008}}, "polarised_upwards": {"outcome": "It stays polar, with 100% of the bulk's polarisation across its middle.", "between_the_outermost_cation_planes_A": 18.13, "barriers_at_the_bottom_and_top_eV": {"HSE06's edges on r²SCAN+rVV10's line-up": {"for_electrons": [1.56, 1.34], "for_holes": [2.76, 2.98]}, "r²SCAN+rVV10": {"for_electrons": [1.23, 1.01], "for_holes": [2.26, 2.47]}, "PBEsol": {"for_electrons": [0.98, 0.79], "for_holes": [2.06, 2.25]}, "LDA": {"for_electrons": [1.0, 0.84], "for_holes": [2.09, 2.25]}, "RPBE": {"for_electrons": [1.1, 0.89], "for_holes": [2.08, 2.29]}, "PBEsol_on_a_finer_k-mesh": {"for_electrons": [0.98, 0.78], "for_holes": [2.06, 2.26]}, "r²SCAN+rVV10_with_spin": {"for_electrons": [1.21, 1.01], "for_holes": [2.27, 2.47]}}, "upward_field_in_the_film_MV_per_cm": {"r²SCAN+rVV10": -1.2, "PBEsol": -1.1, "LDA": -0.9, "RPBE": -1.2}, "r²SCAN+rVV10_in_the_middle": {"upward_polarisation_of_its_structure_at_no_field_uC_per_cm2": 114.8, "upward_displacement_field_uC_per_cm2": 114.1, "strain_across_the_film_percent": 0.1}, "r²SCAN+rVV10_cation_planes_from_the_bottom": {"height_A": [0.0, 2.59, 5.18, 7.76, 10.35, 12.95, 15.52, 18.13], "cations'_offset_above_their_layer's_anions_A": [0.61, 0.58, 0.58, 0.58, 0.58, 0.58, 0.57, 0.6], "that_offset_in_the_bulk_A": [0.58, 0.58, 0.58, 0.58, 0.58, 0.58, 0.58, 0.58], "states_at_the_Fermi_level_per_eV_and_cation": [0.02, 0.0022, 0.00029, 0.00011, 0.00052, 0.0026, 0.02, 0.092], "cations'_mean_Bader_charge_e": [1.67, 1.69, 1.7, 1.7, 1.7, 1.69, 1.68, 1.14]}, "r²SCAN+rVV10_interfaces": {"bottom": {"outermost_cations_to_the_electrode's_first_plane_A": 2.54, "that_plane's_buckling_A": 0.54, "outermost_non-metals'_heights_beyond_those_cations_A": {"N": [0.5, 0.51, 0.57, 0.59, 0.59, 0.62, 0.63, 0.71, 0.75]}, "contacts_from_the_film_to_the_electrode": [{"pair": "N–Al", "per_nm2": 10.6, "shortest_and_mean_A": [1.89, 1.96]}, {"pair": "Ga–Al", "per_nm2": 4.7, "shortest_and_mean_A": [2.88, 2.89]}, {"pair": "Sc–Al", "per_nm2": 9.4, "shortest_and_mean_A": [2.97, 3.12]}], "Bader_charge_of_the_electrode's_nearer_half_e_per_nm2": 5.91, "outermost_non-metals'_mean_Bader_charges_e": {"N": -1.87}, "search": "PET-MAD relaxed 192 structures, and DFT tried 3. In J/m² over the chosen one they had 0.16, 0.00, 0.26 in r²SCAN+rVV10, roughly, and -0.04, 0.00, 0.27 on PET-MAD."}, "top": {"outermost_cations_to_the_electrode's_first_plane_A": 2.33, "that_plane's_buckling_A": 0.44, "outermost_non-metals'_heights_beyond_those_cations_A": {"N": [-0.86, -0.85, -0.66, -0.66, -0.58, -0.57, -0.53, -0.52, -0.12]}, "contacts_from_the_film_to_the_electrode": [{"pair": "N–Al", "per_nm2": 1.2, "shortest_and_mean_A": [2.18, 2.18]}, {"pair": "Ga–Al", "per_nm2": 11.7, "shortest_and_mean_A": [2.56, 2.73]}, {"pair": "Ga–Ru", "per_nm2": 2.3, "shortest_and_mean_A": [2.97, 2.97]}, {"pair": "Sc–Al", "per_nm2": 11.7, "shortest_and_mean_A": [2.97, 3.21]}, {"pair": "Sc–Ru", "per_nm2": 2.3, "shortest_and_mean_A": [3.72, 3.75]}], "Bader_charge_of_the_electrode's_nearer_half_e_per_nm2": 2.07, "outermost_non-metals'_mean_Bader_charges_e": {"N": -1.68}, "search": "PET-MAD relaxed 192 structures, and DFT tried 4. In J/m² over the chosen one they had 0.15, 0.00, 0.00, 0.00 in r²SCAN+rVV10, roughly, and -0.02, 0.00, 0.00, 0.03 on PET-MAD."}}, "r²SCAN+rVV10_structure": {"formula": "Sc24N72Ga48Al40Ru30", "cell_A": [[5.725, 0.0, 0.0], [-2.862, 14.874, 0.0], [1.385, 2.991, 31.974]], "only_these_atoms_are_printed": "those from 0.7 Å inside the outermost cations' planes to 3.7 Å outside", "atoms_x_y_z_A": "Al 1.78 4.71 -2.96; Al 1.77 2.03 -2.58; Al 1.75 7.43 -2.54; Al 4.70 4.73 -2.52; Al 4.64 1.72 -2.52; Al -1.09 7.77 -2.50; Al -1.04 10.89 -2.48; Al 1.82 13.55 -2.48; Al 1.84 10.49 -2.42; Al -1.01 13.96 -2.42; N 1.80 2.87 -0.75; N 1.78 6.68 -0.71; N 4.66 1.59 -0.63; N -1.08 7.93 -0.62; N -0.95 11.34 -0.59; N 1.91 13.07 -0.59; N -0.90 4.75 -0.57; N 2.00 9.92 -0.51; N -0.86 14.51 -0.50; Sc 2.76 4.78 -0.13; Ga -0.01 3.08 -0.02; Ga -0.03 6.44 -0.01; Sc 0.00 9.62 0.00; Ga 2.86 1.39 0.01; Ga 2.84 8.16 0.02; Sc 2.86 14.78 0.03; Ga 0.09 12.89 0.05; Ga 2.95 11.52 0.05; N 0.18 2.99 17.46; N 0.18 6.52 17.47; N 0.05 12.97 17.54; N 2.91 11.42 17.56; N 2.95 1.58 17.59; N 2.95 7.94 17.60; Sc -0.82 4.76 17.67; Sc -1.07 14.69 18.01; N 2.83 4.76 18.01; Sc 1.79 9.70 18.03; Ga -0.86 8.09 18.10; Ga 4.86 1.43 18.10; Ga 1.98 13.08 18.14; Ga -0.88 11.31 18.15; Ga 1.86 3.02 18.46; Ga 1.86 6.49 18.46; Al 3.25 4.76 20.15; Al 0.20 1.63 20.43; Al 0.20 7.90 20.43; Al 3.31 7.93 20.43; Al 3.32 1.60 20.44; Al 0.20 4.76 20.46; Al 3.08 13.61 20.51; Al 0.23 10.83 20.51; Al 3.26 10.83 20.59; Al 0.41 13.63 20.60; Ru 1.78 6.30 21.42; Ru 1.78 3.22 21.43; Ru 1.74 9.31 21.73; Ru 1.74 0.25 21.76; Ru -1.14 6.27 21.78; Ru 4.58 3.25 21.79"}}, "run_times": ["r²SCAN+rVV10 relaxation of the film's bulk crystal in VASP (12 atoms): 2,626 s on 32 vCPUs (AMD EPYC).", "r²SCAN+rVV10, PBEsol, LDA, RPBE, TASK band edges of the film's bulk crystal in VASP (12 atoms): 239 s on 32 vCPUs (AMD EPYC).", "HSE06 band edges of the film's bulk crystal in VASP (12 atoms): 3,749 s on 32 vCPUs (AMD EPYC).", "r²SCAN+rVV10 Berry phases and PBEsol optical permittivity of the film's bulk crystal in VASP (12 atoms): 886 s on 32 vCPUs (AMD EPYC).", "r²SCAN+rVV10 relaxation of an electrode's bulk crystal in VASP (2 atoms): 301 s on 16 vCPUs (AMD EPYC).", "search for an interface's structure with the learned potential PET-MAD, 2 runs (142 atoms): 538 to 773 s each on 32 vCPUs (AMD EPYC).", "first relaxation of a capacitor with the learned potential PET-MAD, 7 runs (178 to 214 atoms): 17 to 31 s each on 8 vCPUs (AMD EPYC, Intel Xeon).", "r²SCAN+rVV10 relaxation of a capacitor in VASP, with steps from PET-MAD, 7 runs (178 to 214 atoms): 2,654 to 7,899 s each on 32 vCPUs (AMD EPYC, Intel Xeon).", "r²SCAN+rVV10 single point of a capacitor in VASP, with Bader charges by critic2 (214 atoms): 2,848 s on 32 vCPUs (AMD EPYC).", "PBEsol, LDA, RPBE single points of a capacitor in VASP (214 atoms): 2,252 s on 32 vCPUs (Intel Xeon).", "PBEsol single point of a capacitor in VASP (214 atoms): 2,982 s on 32 vCPUs (AMD EPYC).", "r²SCAN+rVV10 single point of a capacitor with spin in VASP (214 atoms): 4,288 s on 32 vCPUs (AMD EPYC).", "r²SCAN+rVV10 band edges and Berry phase of a crystal that repeats the film's middle in VASP (12 atoms): 91 s on 32 vCPUs (AMD EPYC)."]}